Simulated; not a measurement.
{"series": "Core levels after adsorption of MeOH on bare HfO₂", "what_changes": "its form and face", "about": "These values are gathered from the members' own records, and the series may have further members that aren't given here. A pair of members is compared in the methods that have both. The methods disagree on it if two put it in opposite orders, each by more than any stated margin, and it's otherwise too close to tell if one is within that margin. Signs are counted likewise. A percentage is null where the mean size is within the margin. Agreement between methods doesn't show that they're right.", "quantities": [{"quantity": "O 1s binding energy from the clean face's vacuum level, in eV", "methods_and_checks": ["Plane-wave PAW DFT in VASP 6.6.1, as the difference of total energies with and without a core hole, corrected on a surface for the hole's periodic images. Each functional takes the same structure, which r²SCAN+rVV10 in our DFT code relaxed, mostly from a learned potential's proposal. Each element's binding energies are tied to one measured line, so the functionals' agreement on their size shows little, and it's their changes between members that test them. The runs have a frozen core, and on our test molecules r²SCAN's 2p shifts of Al, Si, P and S were on average 6 to 7% larger than all-electron PySCF's, by up to 0.6 eV, and some metals' were off by as large a share or more. A small shift whose initial- and final-state parts nearly cancel can be off by a larger one. A member with unlike atoms of an element gives the sort that its note names. Unless the quantity names an element, that atom can be of another element from one member to the next, as the one that binds comes first. Outside metals each face has its own zero, its vacuum level, so a change of binding energy between faces includes that of their potentials, and spectra wouldn't show it as it stands. Members can differ in their site and coverage, and their own records have the known errors."], "members": [{"member": "bare monoclinic HfO₂(-111)", "note": "1s of O in MeOH, bonded to H and C, and to Hf of the surface; its sort is unchecked against measurements", "r²SCAN": 537.89, "HSE06": 537.88, "PBEsol": 537.94}, {"member": "bare monoclinic HfO₂(001)", "note": "1s of O in MeOH, bonded to H and C, and to 2 Hf of the surface; its sort is unchecked against measurements", "r²SCAN": 539.39, "HSE06": 539.41, "PBEsol": 539.41}, {"member": "bare amorphous HfO₂", "note": "1s of O in MeOH, bonded to H and C, and to Hf of the surface; its sort is unchecked against measurements", "r²SCAN": 538.88, "HSE06": 538.9, "PBEsol": 538.9}], "agreement": {"margin": 0.1, "all methods": {"on_each_member's_sign": {"agree": 3, "disagree": 0}, "on_each_pair's_order": {"agree": 3, "disagree": 0}}, "HSE06 against r²SCAN": {"on_each_member's_sign": {"agree": 3, "disagree": 0}, "on_each_pair's_order": {"agree": 3, "disagree": 0}, "mean_difference": 0.01, "mean_absolute_difference_as_percent_of_the_mean_size": 0.0, "mean_absolute_difference_in_changes_between_members_as_percent_of_their_mean_size": 2.0}, "PBEsol against r²SCAN": {"on_each_member's_sign": {"agree": 3, "disagree": 0}, "on_each_pair's_order": {"agree": 3, "disagree": 0}, "mean_difference": 0.03, "mean_absolute_difference_as_percent_of_the_mean_size": 0.0, "mean_absolute_difference_in_changes_between_members_as_percent_of_their_mean_size": 2.0}}}, {"quantity": "shift from free MeOH's O bonded to H and C, in eV", "methods_and_checks": ["Plane-wave PAW DFT in VASP 6.6.1, as the difference of total energies with and without a core hole, corrected on a surface for the hole's periodic images. Each functional takes the same structure, which r²SCAN+rVV10 in our DFT code relaxed, mostly from a learned potential's proposal. Each element's binding energies are tied to one measured line, so the functionals' agreement on their size shows little, and it's their changes between members that test them. The runs have a frozen core, and on our test molecules r²SCAN's 2p shifts of Al, Si, P and S were on average 6 to 7% larger than all-electron PySCF's, by up to 0.6 eV, and some metals' were off by as large a share or more. A small shift whose initial- and final-state parts nearly cancel can be off by a larger one. A member with unlike atoms of an element gives the sort that its note names. Unless the quantity names an element, that atom can be of another element from one member to the next, as the one that binds comes first. Outside metals each face has its own zero, its vacuum level, so a change of binding energy between faces includes that of their potentials, and spectra wouldn't show it as it stands. Members can differ in their site and coverage, and their own records have the known errors."], "members": [{"member": "bare monoclinic HfO₂(-111)", "note": "1s of O in MeOH, bonded to H and C, and to Hf of the surface; counted from free MeOH's O bonded to H and C; its sort is unchecked against measurements", "r²SCAN": -1.21, "HSE06": -1.22, "PBEsol": -1.24}, {"member": "bare monoclinic HfO₂(001)", "note": "1s of O in MeOH, bonded to H and C, and to 2 Hf of the surface; counted from free MeOH's O bonded to H and C; its sort is unchecked against measurements", "r²SCAN": 0.29, "HSE06": 0.31, "PBEsol": 0.23}, {"member": "bare amorphous HfO₂", "note": "1s of O in MeOH, bonded to H and C, and to Hf of the surface; counted from free MeOH's O bonded to H and C; its sort is unchecked against measurements", "r²SCAN": -0.22, "HSE06": -0.2, "PBEsol": -0.28}], "agreement": {"margin": 0.1, "all methods": {"on_each_member's_sign": {"agree": 3, "disagree": 0}, "on_each_pair's_order": {"agree": 3, "disagree": 0}}, "HSE06 against r²SCAN": {"on_each_member's_sign": {"agree": 3, "disagree": 0}, "on_each_pair's_order": {"agree": 3, "disagree": 0}, "mean_difference": 0.01, "mean_absolute_difference_as_percent_of_the_mean_size": 2.9, "mean_absolute_difference_in_changes_between_members_as_percent_of_their_mean_size": 2.0}, "PBEsol against r²SCAN": {"on_each_member's_sign": {"agree": 3, "disagree": 0}, "on_each_pair's_order": {"agree": 3, "disagree": 0}, "mean_difference": -0.05, "mean_absolute_difference_as_percent_of_the_mean_size": 8.7, "mean_absolute_difference_in_changes_between_members_as_percent_of_their_mean_size": 2.0}}}, {"quantity": "C 1s binding energy from the clean face's vacuum level, in eV", "methods_and_checks": ["Plane-wave PAW DFT in VASP 6.6.1, as the difference of total energies with and without a core hole, corrected on a surface for the hole's periodic images. Each functional takes the same structure, which r²SCAN+rVV10 in our DFT code relaxed, mostly from a learned potential's proposal. Each element's binding energies are tied to one measured line, so the functionals' agreement on their size shows little, and it's their changes between members that test them. The runs have a frozen core, and on our test molecules r²SCAN's 2p shifts of Al, Si, P and S were on average 6 to 7% larger than all-electron PySCF's, by up to 0.6 eV, and some metals' were off by as large a share or more. A small shift whose initial- and final-state parts nearly cancel can be off by a larger one. A member with unlike atoms of an element gives the sort that its note names. Unless the quantity names an element, that atom can be of another element from one member to the next, as the one that binds comes first. Outside metals each face has its own zero, its vacuum level, so a change of binding energy between faces includes that of their potentials, and spectra wouldn't show it as it stands. Members can differ in their site and coverage, and their own records have the known errors."], "members": [{"member": "bare monoclinic HfO₂(-111)", "note": "1s of C in MeOH, bonded to 3 H and O; its sort is unchecked against measurements", "r²SCAN": 291.82, "HSE06": 291.87, "PBEsol": 291.73}, {"member": "bare monoclinic HfO₂(001)", "note": "1s of C in MeOH, bonded to 3 H and O; its sort is unchecked against measurements", "r²SCAN": 292.52, "HSE06": 292.58, "PBEsol": 292.4}, {"member": "bare amorphous HfO₂", "note": "1s of C in MeOH, bonded to 3 H and O; its sort is unchecked against measurements", "r²SCAN": 292.16, "HSE06": 292.22, "PBEsol": 292.05}], "agreement": {"margin": 0.1, "all methods": {"on_each_member's_sign": {"agree": 3, "disagree": 0}, "on_each_pair's_order": {"agree": 3, "disagree": 0}}, "HSE06 against r²SCAN": {"on_each_member's_sign": {"agree": 3, "disagree": 0}, "on_each_pair's_order": {"agree": 3, "disagree": 0}, "mean_difference": 0.0567, "mean_absolute_difference_as_percent_of_the_mean_size": 0.0, "mean_absolute_difference_in_changes_between_members_as_percent_of_their_mean_size": 1.4}, "PBEsol against r²SCAN": {"on_each_member's_sign": {"agree": 3, "disagree": 0}, "on_each_pair's_order": {"agree": 3, "disagree": 0}, "mean_difference": -0.107, "mean_absolute_difference_as_percent_of_the_mean_size": 0.0, "mean_absolute_difference_in_changes_between_members_as_percent_of_their_mean_size": 4.3}}}, {"quantity": "shift from free MeOH's C bonded to 3 H and O, in eV", "methods_and_checks": ["Plane-wave PAW DFT in VASP 6.6.1, as the difference of total energies with and without a core hole, corrected on a surface for the hole's periodic images. Each functional takes the same structure, which r²SCAN+rVV10 in our DFT code relaxed, mostly from a learned potential's proposal. Each element's binding energies are tied to one measured line, so the functionals' agreement on their size shows little, and it's their changes between members that test them. The runs have a frozen core, and on our test molecules r²SCAN's 2p shifts of Al, Si, P and S were on average 6 to 7% larger than all-electron PySCF's, by up to 0.6 eV, and some metals' were off by as large a share or more. A small shift whose initial- and final-state parts nearly cancel can be off by a larger one. A member with unlike atoms of an element gives the sort that its note names. Unless the quantity names an element, that atom can be of another element from one member to the next, as the one that binds comes first. Outside metals each face has its own zero, its vacuum level, so a change of binding energy between faces includes that of their potentials, and spectra wouldn't show it as it stands. Members can differ in their site and coverage, and their own records have the known errors."], "members": [{"member": "bare monoclinic HfO₂(-111)", "note": "1s of C in MeOH, bonded to 3 H and O; counted from free MeOH's C bonded to 3 H and O; its sort is unchecked against measurements", "r²SCAN": -0.68, "HSE06": -0.66, "PBEsol": -0.75}, {"member": "bare monoclinic HfO₂(001)", "note": "1s of C in MeOH, bonded to 3 H and O; counted from free MeOH's C bonded to 3 H and O; its sort is unchecked against measurements", "r²SCAN": 0.02, "HSE06": 0.06, "PBEsol": -0.08}, {"member": "bare amorphous HfO₂", "note": "1s of C in MeOH, bonded to 3 H and O; counted from free MeOH's C bonded to 3 H and O; its sort is unchecked against measurements", "r²SCAN": -0.35, "HSE06": -0.31, "PBEsol": -0.43}], "agreement": {"margin": 0.1, "all methods": {"on_each_member's_sign": {"agree": 2, "disagree": 0, "too_close_to_tell": 1}, "on_each_pair's_order": {"agree": 3, "disagree": 0}}, "HSE06 against r²SCAN": {"on_each_member's_sign": {"agree": 2, "disagree": 0, "too_close_to_tell": 1}, "on_each_pair's_order": {"agree": 3, "disagree": 0}, "mean_difference": 0.0333, "mean_absolute_difference_as_percent_of_the_mean_size": 9.5, "mean_absolute_difference_in_changes_between_members_as_percent_of_their_mean_size": 2.9}, "PBEsol against r²SCAN": {"on_each_member's_sign": {"agree": 2, "disagree": 0, "too_close_to_tell": 1}, "on_each_pair's_order": {"agree": 3, "disagree": 0}, "mean_difference": -0.0833, "mean_absolute_difference_as_percent_of_the_mean_size": 23.8, "mean_absolute_difference_in_changes_between_members_as_percent_of_their_mean_size": 4.3}}}, {"quantity": "shift from the substrate's own line, of a surface atom that the species has changed, in eV", "methods_and_checks": ["Plane-wave PAW DFT in VASP 6.6.1, as the difference of total energies with and without a core hole, corrected on a surface for the hole's periodic images. Each functional takes the same structure, which r²SCAN+rVV10 in our DFT code relaxed, mostly from a learned potential's proposal. Each element's binding energies are tied to one measured line, so the functionals' agreement on their size shows little, and it's their changes between members that test them. The runs have a frozen core, and on our test molecules r²SCAN's 2p shifts of Al, Si, P and S were on average 6 to 7% larger than all-electron PySCF's, by up to 0.6 eV, and some metals' were off by as large a share or more. A small shift whose initial- and final-state parts nearly cancel can be off by a larger one. A member with unlike atoms of an element gives the sort that its note names. Unless the quantity names an element, that atom can be of another element from one member to the next, as the one that binds comes first. Outside metals each face has its own zero, its vacuum level, so a change of binding energy between faces includes that of their potentials, and spectra wouldn't show it as it stands. Members can differ in their site and coverage, and their own records have the known errors."], "members": [{"member": "bare monoclinic HfO₂(-111)", "note": "4f7/2 of surface Hf bonded to 6 O, and to O of the species; its sort is unchecked against measurements", "r²SCAN": 0.08, "HSE06": 0.1, "PBEsol": 0.07}, {"member": "bare monoclinic HfO₂(001)", "note": "4f7/2 of surface Hf bonded to 5 O, and to O of the species; its sort is unchecked against measurements", "r²SCAN": 0.11, "HSE06": 0.13, "PBEsol": 0.12}, {"member": "bare amorphous HfO₂", "note": "4f7/2 of surface Hf bonded to 5 O, and to O of the species; its sort is unchecked against measurements", "r²SCAN": 0.54, "HSE06": 0.58, "PBEsol": 0.51}], "agreement": {"margin": 0.1, "all methods": {"on_each_member's_sign": {"agree": 2, "disagree": 0, "too_close_to_tell": 1}, "on_each_pair's_order": {"agree": 2, "disagree": 0, "too_close_to_tell": 1}}, "HSE06 against r²SCAN": {"on_each_member's_sign": {"agree": 2, "disagree": 0, "too_close_to_tell": 1}, "on_each_pair's_order": {"agree": 2, "disagree": 0, "too_close_to_tell": 1}, "mean_difference": 0.0267, "mean_absolute_difference_as_percent_of_the_mean_size": 11.0, "mean_absolute_difference_in_changes_between_members_as_percent_of_their_mean_size": 4.3}, "PBEsol against r²SCAN": {"on_each_member's_sign": {"agree": 2, "disagree": 0, "too_close_to_tell": 1}, "on_each_pair's_order": {"agree": 2, "disagree": 0, "too_close_to_tell": 1}, "mean_difference": -0.01, "mean_absolute_difference_as_percent_of_the_mean_size": 6.8, "mean_absolute_difference_in_changes_between_members_as_percent_of_their_mean_size": 8.7}}}]}